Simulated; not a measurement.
{"step": "HCOO* → HCO* + O*", "face": "Mo(110)", "about": "Part of a network of reactions for the thermal atomic layer deposition of Mo on itself. The slab was cut from the crystal at rev-vdW-DF2's lattice (a = 3.149 Å), and is 6.7 Å thick, with its lowest 50% of atoms held. In rev-vdW-DF2's tests of this slab with Cl, CO and an adatom, a finer k-mesh than the energies' moved an energy of adsorption by up to 0.03 eV (1.5%), a wider cell (where the site was the same) by 0.02 eV (0.8%), and more held layers by 0.02 eV (0.9%), where the percentages are of those energies' mean size. ", "method": "Plane-wave PAW DFT in our DFT code. rev-vdW-DF2 made the structures and vibrations, from starts that learned potentials proposed, and r²SCAN+rVV10, optB88-vdW and RPBE are single points on those structures. optB88-vdW is close kin to rev-vdW-DF2, so their agreement shows little, and RPBE has no dispersion, so it binds large fragments too weakly. A star marks what is adsorbed. Each fragment is alone in its cell on a clean face, where a film that grows is crowded and rough. Energies are electronic, with no zero-point energy unless they say so. The slab is Mo64, with its lowest 32 atoms held, in a cell of 1.12 nm² by 22.5 Å, with a dipole correction. Its k-mesh is 2×2 shifted for structures and 3×3 for energies, which are extrapolated from a Gaussian smearing of 0.2 eV. Each energy had a search for lower electronic states. rev-vdW-DF2's also tested for a magnet, and the other methods have spin only where it found one. Wavenumbers are with the slab held still, so by the reduced mass the stretch of a bond to one of its atoms is too low, by up to about half where that atom is much the lighter. Reactants and products are each at their lowest found, and apart, from runs that aren't among those timed here. Atoms count as bonded within 1.22 times the sum of their covalent radii plus 0.1 Å, and hollows of different stacking aren't told apart.", "search": "The learned potential PET-MAD began 18 scans and 40 guesses with the bonds half made, and refined the lowest, which it also tried at 24 other places. Another learned potential climbed from 32 copies of the lowest tops. DFT tried 3 of the lowest paths, and a lower one may exist. Moves between sites and conformers are taken to be faster than the step. One calculator jumped between all these structures, which is the likely cause of any warning on its trajectory's energy.", "known_errors": ["Against 15 barriers of small molecules on Ru, Rh, Ir and NiAl, derived from measurements (three are those of functionals that match molecular beams, one of them RPBE), the mean absolute error was 0.41 eV (46% of the mean size) in rev-vdW-DF2, 0.50 (55%) in r²SCAN+rVV10, 0.35 (39%) in optB88-vdW and 0.16 (18%) in RPBE. On average rev-vdW-DF2 put the 7 from the gas 0.56 eV (77%) too low, the 5 splittings on the surface 0.29 eV (31%) too low and the 3 recombinations 0.28 eV (22%) too high. In rev-vdW-DF2, 29 differences between them of over 0.2 eV (0.87 on average) were 58% off, and 86% had the right sign. So rev-vdW-DF2 missed our pass mark (0.2 eV and 25%, with differences under 50% off and 85% right in sign). RPBE met it. Trends between faces are barely tested. No measured case had a halogen, a precursor or a large ligand, or was on Mo or a silicide.", "A random 162 steps were searched again on PET-MAD alone, about three times as hard and from another seed. In rev-vdW-DF2 its top was over 0.1 eV lower (about 14% of a typical barrier) in 24, and that much higher in 11. Only 10 of the lower ones were converged saddles that lead to the products, and those were at most 0.5 eV lower.", "As a test of the program alone, VASP made r²SCAN+rVV10 single points on the same structures for 1099 steps of smaller fragments without spin. Its barriers differed from our DFT code's by a mean 0.004 eV (0.6% of their mean size), and by at most 0.03."], "outcome": "The top is a saddle that was converged on DFT's forces, with a negative curvature along its mode. DFT relaxations from its two sides gave the structures before and after it. Those could stop at 0.05 eV/Å, so either may be a shelf and no true minimum.", "top_above_the_reactants_eV": {"rev-vdW-DF2": 0.23, "r²SCAN+rVV10": 0.26, "optB88-vdW": 0.19, "RPBE": 0.19, "range": "0.07 eV, 32% of their mean size (0.07 eV without RPBE)"}, "reaction_energy_eV": {"rev-vdW-DF2": -1.48, "r²SCAN+rVV10": -1.56, "optB88-vdW": -1.5, "RPBE": -1.43, "range": "0.13 eV, 9% of their mean size (0.08 eV without RPBE)", "signs": "agree"}, "rates": {"about": "By transition-state theory, at kT/h over the highest in free energy of the top and the two sides, with no tunnelling, diffusion or count of equivalent paths. Where two fragments meet, a constant is per site, and is to be multiplied by both coverages. The adsorbate's atoms vibrate harmonically on a rigid slab, with imaginary modes and those under 50 cm⁻¹ raised to that, which understates the entropy of what is loosely bound.", "°C": [200, 300, 400], "forward": {"rev-vdW-DF2_zero_point_change_to_the_top_eV": -0.05, "rev-vdW-DF2_prefactor_over_the_top_at_300_°C_per_s": "8.8e+12", "log10_rate_constant_per_s": {"rev-vdW-DF2": [11.0, 11.4, 11.7], "r²SCAN+rVV10": [10.7, 11.1, 11.4], "optB88-vdW": [11.4, 11.7, 12.0], "RPBE": [11.4, 11.7, 12.0], "range": [0.7, 0.6, 0.6], "range_without_RPBE": [0.7, 0.6, 0.6]}}, "backward": {"rev-vdW-DF2_zero_point_change_to_the_top_eV": 0.02, "rev-vdW-DF2_prefactor_over_the_top_at_300_°C_per_s": "7.9e+12", "log10_rate_constant_per_s": {"rev-vdW-DF2": [-5.5, -2.3, 0.0], "r²SCAN+rVV10": [-6.7, -3.3, -0.9], "optB88-vdW": [-5.3, -2.1, 0.1], "RPBE": [-4.6, -1.5, 0.6], "range": [2.1, 1.8, 1.5], "range_without_RPBE": [1.4, 1.2, 1.0]}}}, "in_rev-vdW-DF2": {"apart": {"HCOO*": "O to 2 Mo (×2); C to 2 Mo", "HCO*": "C to 3 Mo; O to 2 Mo", "O*": "O to 3 Mo"}, "along_the_path": {"before": {"eV_against_the_top_on_the_structures_mesh": -0.32, "parting_C2–O4_Å": 1.37, "bonded": "O to 2 Mo (×2); C to 2 Mo"}, "top": {"eV_against_the_top_on_the_structures_mesh": 0.0, "parting_C2–O4_Å": 1.6, "bonded": "O to 1 Mo; C to 2 Mo; O to 3 Mo"}, "after": {"eV_against_the_top_on_the_structures_mesh": -1.67, "parting_C2–O4_Å": 3.2, "bonded": "O to 2 Mo; C to 3 Mo; O to 3 Mo"}}, "at_the_top": {"bonds_to_the_slab_Å": {"O1–Mo(s)": [2.04], "C2–Mo(s)": [2.16, 2.69], "O4–Mo(s)": [2.12, 2.13, 2.23]}, "own_bonds_Å": {"O1–C2": 1.32, "C2–H3": 1.1, "C2–O4": 1.6}, "bader_charge_e": -1.41, "bader_charges_e": {"O1": -1.11, "C2": 0.65, "H3": 0.07, "O4": -1.02}, "work_function_eV": {"clean": 4.84, "with_it": 4.81}, "d_band_centre_of_the_bonded_atoms_when_clean_eV": -0.21, "largest_move_of_a_slab_atom_Å": 0.22, "wavenumbers_cm-1": "213i 153 204 274 365 400 492 564 996 1137 1207 2956", "structure_Å": "O1 0.00 0.00 2.08; C2 1.32 -0.01 1.99; H3 1.87 0.08 2.94; O4 1.78 -1.41 1.37; Mo(s) -0.63 0.39 0.18; Mo(s) 2.25 0.34 0.07; Mo(s) 0.36 -2.27 0.04; Mo(s) 3.19 -2.29 0.06"}}, "run_times": ["a search for a fragment's poses with the learned potential PET-MAD (68 atoms): 319 s on 16 vCPUs (AMD EPYC).", "a search for a step's saddles with the learned potential PET-MAD (68 atoms): 434 s on 16 vCPUs (AMD EPYC).", "rev-vdW-DF2 search for a saddle and its ends in our DFT code, with the learned potential PET-MAD choosing the steps (68 atoms): 1,013 s on 16 vCPUs (AMD EPYC).", "rev-vdW-DF2 relaxation of a slab in our DFT code (64 atoms): 29 s on 16 vCPUs (AMD EPYC).", "rev-vdW-DF2 single point on a slab in our DFT code, with a search for lower electronic states, 3 runs (64 to 68 atoms): 19 to 324 s each on 16 vCPUs (AMD EPYC).", "r²SCAN+rVV10 single point on a slab in our DFT code, with a search for lower electronic states, 2 runs (64 to 68 atoms): 123 to 174 s each on 16 vCPUs (AMD EPYC).", "optB88-vdW single point on a slab in our DFT code, with a search for lower electronic states, 2 runs (64 to 68 atoms): 37 to 51 s each on 16 vCPUs (AMD EPYC).", "RPBE single point on a slab in our DFT code, with a search for lower electronic states, 2 runs (64 to 68 atoms): 32 to 51 s each on 16 vCPUs (AMD EPYC).", "searches for saddles and their ends with a learned potential, and not DFT (68 atoms): 16 s on one shared H100.", "rev-vdW-DF2 force constants of an adsorbate by finite differences in our DFT code (68 atoms): 441 s on 16 vCPUs (AMD EPYC)."]}